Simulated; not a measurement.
{"formula": "MgIr", "space_group": "Cmmm", "property": "relaxed structure and formation energy", "method": {"name": "r²SCAN", "program": "our DFT code", "known_error": "On alloys and other crystals with few anions or none in our tests, it missed measured formation enthalpies by 0.05 eV per atom and volumes by 1.5% on average. Its competing phases and elements may have used any of our builds. Put on one zero, their energies agreed within 0.13 meV per atom in nine of ten, but about one magnetic run in fifty ended in another state."}, "notes": ["A learned potential took the relaxation's first steps, and DFT finished it. No distortion of lower symmetry was looked for, except any that an order of spins or orbitals brings, so the crystal may be unstable against one.", "The values with spin–orbit coupling rest on a further run, with no atom moved. All the others leave it out. In our tests on six compounds, our DFT code and VASP differed by 0.01 eV per atom on average in the coupling's effect on the formation energy.", "The hull is built from a list of measured and predicted phases of these elements, in the same method. Most of those were relaxed by a learned potential and then loosely by DFT, which in a few left the potential's cell as it was.", "In our tests the cohesive energies of 22 transition metals missed by 0.4 eV per atom on average, and a compound carries its elements' errors in proportion.", "The states at the Fermi level are averaged over about 0.1 eV.", "A label such as Mg1 counts that element's sites, in the structure's order.", "The formation energy is relative to hcp Mg and fcc Ir."], "structure": {"cell": {"a": 3.021, "b": 13.687, "c": 4.379}, "sites": [["Mg", "2a", 0, 0, 0], ["Mg", "4j", 0, 0.1568, 0.5], ["Ir", "2c", 0.5, 0, 0.5], ["Ir", "4i", 0, 0.3276, 0]], "relaxed_in": "r²SCAN", "before_relaxation": {"source": "a calculated one from the Alexandria database", "space_group": "Cmmm", "cell": {"a": 3.057, "b": 13.801, "c": 4.411}, "sites": [["Mg", "2a", 0, 0, 0], ["Mg", "4j", 0, 0.1569, 0.5], ["Ir", "2c", 0.5, 0, 0.5], ["Ir", "4i", 0, 0.3274, 0]]}}, "values": {"formation_energy_eV_per_atom": -0.309, "energy_above_hull_meV_per_atom": 92, "cohesive_energy_eV_per_atom": 4.73, "band_gap_eV": 0.0, "states_at_fermi_level_per_eV_per_atom": 0.28, "unenhanced_sommerfeld_coefficient_mJ_per_K2_per_mol_of_atoms": 0.65, "density_g_per_cm3": 11.92, "volume_Å3_per_atom": 15.09, "magnetic_order": "none", "formation_energy_with_spin_orbit_eV_per_atom": -0.293, "band_gap_with_spin_orbit_eV": 0.0, "states_at_fermi_level_with_spin_orbit_per_eV_per_atom": 0.3, "dimensions_of_bonding": 3, "is_polar": false, "nearest_neighbours_Å": {"Ir–Ir": 2.61, "Mg–Ir": 2.62}, "neighbours": {"Mg1": "8 Ir (4 at 2.66 and 4 at 2.80 Å) and 6 Mg (2 at 3.02 and 4 at 3.07 Å)", "Mg2": "6 Ir (2 at 2.62 and 4 at 2.67 Å) and 6 Mg (2 at 2.96, 2 at 3.02 and 2 at 3.07 Å)", "Ir1": "8 Mg (4 at 2.62 and 4 at 2.66 Å) and 2 Ir at 3.02 Å", "Ir2": "4 Ir (2 at 2.61 and 2 at 3.02 Å) and 6 Mg (4 at 2.67 and 2 at 2.80 Å)"}, "lowest_mixture_of_other_formulas": [{"formula": "Mg2Ir3", "space_group": "C2/m", "share_of_atoms": 0.714, "formation_energy_eV_per_atom": -0.377, "structure_is_from": "the Materials Project"}, {"formula": "Mg3Ir", "space_group": "P6_3cm", "share_of_atoms": 0.286, "formation_energy_eV_per_atom": -0.35, "structure_is_from": "the Materials Project"}], "energy_above_that_mixture_meV_per_atom": 61}, "notes_on_the_results": {"notes": ["The crystal lies 92 meV per atom above another structure of this formula, one from the Materials Project in space group Cmce. That structure has a formation energy of −0.401 eV per atom and 16.4 Å³ per atom, and is listed with 152 atoms in its primitive cell. On its own mesh of k-points, that structure's gap is zero in r²SCAN.", "No lower state came from starting with parallel spins."]}, "run_times": {"relaxation_and_ground_state": ["The learned potential PET-MAD, first guess at the structure, which DFT may not use (6 atoms): 9 s on 4 vCPUs (Intel Xeon).", "Our DFT code, r²SCAN single point, 5 runs (6 atoms): from 7 s (360 k-points, light settings) to 17 s (960 k-points) on 4 vCPUs (Intel Xeon), summing to 58 s.", "Our DFT code, r²SCAN relaxation (6 atoms, 450 k-points, 6 steps): 21 s on 4 vCPUs (Intel Xeon).", "Our DFT code, r²SCAN single point with band energies (6 atoms, 560 k-points, bands at 412 k-points): 8 s on 16 vCPUs (Intel Xeon).", "Our DFT code, r²SCAN single point with density of states (6 atoms, 288 k-points, 2,304-point k-mesh for the density of states): 19 s on 4 vCPUs (Intel Xeon).", "Our DFT code, r²SCAN+SOC single point with density of states (6 atoms, 288 k-points, 2,304-point k-mesh for the density of states): 18 s on 16 vCPUs (Intel Xeon).", "Together these used 14 vCPU-minutes."]}}